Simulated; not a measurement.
{"formula": "La2YSn2", "space_group": "P4/mbm", "property": "magnetic moments under pressure", "method": {"name": "r²SCAN, from cells of slightly less and more volume with the shape and atoms relaxed, at 0 K", "program": "dft", "known_error": "In our tests of r²SCAN on three strongly magnetic metals, the net moment's fall with pressure was within 12% of the measured one in two of them, but three times too small in YFe₂, and in 29 crystals whose d ln m/d ln V was 1 or more, another meta-GGA found no magnetic order in half, and typically differed by a factor of two in the rest."}, "notes": ["The values leave out spin–orbit coupling."], "caution": "The crystal's structure or ground state is in some doubt; see the notes after the results.", "values": {"log_moment_slope_with_log_volume": -0.04, "hydrostatic_bulk_modulus_GPa": 58.4}, "structure": {"cell": {"a": 8.236, "c": 4.733}, "sites": [["La", "4g", 0.1723, 0.6723, 0], ["Y", "2b", 0, 0, 0.5], ["Sn", "4h", 0.3712, 0.8712, 0.5]], "relaxed_in": "r²SCAN", "starting_structure": "a calculated one from the Alexandria database"}, "ground_state": {"method": "r²SCAN", "program": "dft", "energy_above_hull_meV_per_atom": 25, "magnetic_order": "ferromagnetic"}, "notes_on_the_results": {"notes": ["With 2% less and more volume (steps of 0.02 in ln V), and the shape and atoms relaxed, in the same magnetic order, the pressure changes by +1.22 and −1.12 GPa, which is a bulk modulus of 58.4 GPa. Each 1% of volume changes a by 0.32% and c by 0.36%.", "The integral of the spin density's size, which is 0.15 μB per atom, changes by −0.06% when squeezed and by −0.22% when stretched, so d ln m/d ln V is −0.04. The net moment changes by 0.000 and −0.002 μB per formula unit.", "The remaining notes are on the crystal's structure and ground state.", "DFT often gives a metal weak moments that the real one lacks, so this one's may not be real."]}, "run_times": {"this_property": ["r²SCAN relaxation in a fixed cell, 5 runs (10 atoms, 252 k-points, spin-polarised): from 14 s (1 step) to 89 s (2 steps) on 16 vCPUs, summing to 3.1 min."]}}